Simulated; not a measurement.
{"formula": "CsTlY2S4", "space_group": "P-6m2", "property": "effective masses", "method": {"name": "r²SCAN+rVV10 without spin–orbit coupling or phonons, as the bare bands' conductivity masses, averaged over each edge's carriers at 300 K", "program": "The DFT code and BoltzTraP2 26.3.1", "known_error": "Without spin–orbit coupling, masses in compounds of Tl, Pb, Bi, Po or At can be far off, and in our tests on two lead chalcogenides were about four times the measured ones or more."}, "notes": ["A carrier's mass is the harmonic mean over directions.", "The distance to the next band is the least at one k-point, among the states within 0.1 eV of the edge.", "Spin–orbit coupling on its heavy atoms can change the masses markedly.", "Values are capped at 50 mₑ. A heavier mass is only rough, and the interpolation's noise can make it far too light.", "The remaining notes are on the crystal's structure and ground state.", "The gap in r²SCAN+rVV10 is typically 20 to 30% too narrow, by our tests.", "With spin–orbit coupling a gap in r²SCAN+rVV10 is usually too narrow, so it needn't be nearer the real one than the gap without."], "caution": "Some of these results are doubtful; see the notes after them.", "values": {"electron_mass_mₑ": 0.79, "electron_masses_by_direction_mₑ": {"in the ab plane": 0.52, "along c": "over 50"}, "electron_density_of_states_mass_mₑ": 3.0, "effective_density_of_conduction_states_at_300_K_per_cm3": 1.3e+20, "conduction_bottom_at": "M", "distance_to_the_next_conduction_band_eV": 0.24, "hole_mass_mₑ": 0.9, "hole_masses_by_direction_mₑ": {"in the ab plane": 1.6, "along c": 0.49}, "hole_density_of_states_mass_mₑ": 1.1, "effective_density_of_valence_states_at_300_K_per_cm3": 3e+19, "valence_top_at": "A", "distance_to_the_next_valence_band_eV": 0.53}, "structure": {"cell": {"a": 4.025, "c": 15.469}, "sites": [["Cs", "1a", 0, 0, 0], ["Tl", "1d", "1/3", "2/3", 0.5], ["Y", "2i", "2/3", "1/3", 0.2601], ["S", "2g", 0, 0, 0.3557], ["S", "2h", "1/3", "2/3", 0.1641]], "relaxed_in": "r²SCAN+rVV10", "starting_structure": "a calculated one from the Open Quantum Materials Database"}, "ground_state": {"method": "r²SCAN+rVV10", "program": "dft", "energy_above_hull_meV_per_atom": 2, "magnetic_order": "none"}, "notes_on_the_results": {"notes": ["Electrons, whose edge lies at M: 0.52 mₑ in the ab plane and 18000 along c, with a harmonic mean of 0.79. Their density-of-states mass, with all bands and valleys, is 3.00 mₑ. At the edge's own wavevector, the next band lies 0.34 eV higher. Among the states within 0.1 eV of the edge, that vertical distance falls to about 0.24 eV.", "With spin–orbit coupling the conduction bottom is at H, so the electrons' masses may differ from these."]}, "run_times": {"this_property": ["r²SCAN+rVV10 single point with band energies, 2 runs (8 atoms, 72 k-points): 9 s (bands at 1 k-point) and 11 s (bands at 28 k-points) on 4 vCPUs (AMD EPYC).", "r²SCAN+rVV10 single point with band energies, 4 runs (8 atoms, 72 k-points): from 7 s (bands at 168 k-points) to 12 s (bands at 320 k-points) on 16 vCPUs (AMD EPYC), summing to 40 s.", "BoltzTraP2, band interpolation and Boltzmann transport (8 atoms, 4 bands, 292 irreducible k-points): 4 s on 4 vCPUs (AMD EPYC).", "Together these used 12 vCPU-minutes."]}}